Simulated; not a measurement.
{"formula": "MgPt6Cu", "space_group": "Fm-3m", "property": "plasma frequency and Fermi velocity", "method": {"name": "r²SCAN", "program": "The DFT code and BoltzTraP2 26.3.1", "known_error": "In our tests on 28 metals, its plasma frequencies missed the measured ones by 13% in the median and were mostly too high, most of all in the magnets Fe and FeSn, at 1.7 and 2.6 times the measured."}, "notes": ["BoltzTraP2 interpolated the bands from 969 irreducible k-points. The sums over the Fermi surface are at 300 K, without spin–orbit coupling. The plasma frequency is Drude's, unscreened. All electrons are taken to have one mean free path λ, which isn't calculated. Correlations that make electrons heavier are left out."], "caution": "The crystal's structure or ground state is in some doubt; see the notes after the results.", "structure": {"cell": {"a": 7.797}, "sites": [["Mg", "4a", 0, 0, 0], ["Pt", "24d", 0, 0.25, 0.25], ["Cu", "4b", 0.5, 0.5, 0.5]], "relaxed_in": "r²SCAN", "starting_structure": "a calculated one, made by putting other elements into a structure from the Materials Project or the Crystallography Open Database and relaxing it with the learned potential PET-OMat"}, "values": {"plasma_frequency_eV": 6.17, "rms_fermi_velocity_1e5_m_per_s": 5.25, "resistivity_times_mean_free_path_1e-16_ohm_m2": 7.54}, "ground_state": {"method": "r²SCAN", "program": "dft", "energy_above_hull_meV_per_atom": 11, "magnetic_order": "none"}, "notes_on_the_results": {"notes": ["On their own k-mesh, these sums have 0.78 states per eV and atom at the Fermi level.", "The remaining notes are on the crystal's structure and ground state.", "Another structure of this formula, one from Alexandria in space group P4/mmm, lies 11 meV per atom below the crystal."]}, "run_times": {"this_property": ["r²SCAN single point with band energies, 3 runs (8 atoms, 7×7×7 k-mesh): from 10 s (bands at 35 k-points) to 20 s (bands at 165 k-points) on 4 vCPUs (AMD EPYC), summing to 43 s.", "r²SCAN single point with band energies, 6 runs (8 atoms, 7×7×7 k-mesh): from 8 s (bands at 413 k-points) to 17 s (bands at 969 k-points) on 16 vCPUs (AMD EPYC), summing to 74 s.", "BoltzTraP2, band interpolation and Boltzmann transport, 5 runs (8 atoms, 10 bands): from 13 s (165 irreducible k-points) to 39 s (969 irreducible k-points) on 4 vCPUs (Intel Xeon), summing to 1.8 min.", "Together these used 30 vCPU-minutes."]}}